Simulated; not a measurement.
{"formula": "RbLiThCl6", "space_group": "P-31c", "property": "effective masses", "method": {"name": "r²SCAN+rVV10 without spin–orbit coupling or phonons, as the bare bands' conductivity masses, averaged over each edge's carriers at 300 K", "program": "The DFT code and BoltzTraP2 26.3.1"}, "notes": ["A carrier's mass is the harmonic mean over directions.", "The distance to the next band is the least at one k-point, among the states within 0.1 eV of the edge.", "A density-of-states mass gives the effective density of states at 300 K, and can lie under the conductivity mass where a band isn't parabolic.", "Values are capped at 50 mₑ. A heavier mass is only rough, and the interpolation's noise can make it far too light.", "In reality an actinide's 5f bands are much changed by spin–orbit coupling and by correlation, which are left out, so the figures for any edge that is made of them are only a rough guide.", "The remaining notes are on the crystal's structure and ground state.", "The gap of a halide in r²SCAN+rVV10 is typically 25 to 35% too narrow, by our tests.", "With spin–orbit coupling a gap in r²SCAN+rVV10 is usually too narrow, so it needn't be nearer the real one than the gap without."], "caution": "Some of these results are doubtful; see the notes after them.", "structure": {"cell": {"a": 6.815, "c": 14.181}, "sites": [["Rb", "2b", 0, 0, 0], ["Li", "2c", "1/3", "2/3", 0.25], ["Th", "2d", "2/3", "1/3", 0.25], ["Cl", "12i", 0.012, 0.3758, 0.1431]], "relaxed_in": "r²SCAN+rVV10", "starting_structure": "a calculated one from the Alexandria database"}, "values": {"electron_mass_mₑ": "over 50", "electron_masses_by_direction_mₑ": {"in the ab plane": "over 50", "along c": "over 50"}, "electron_density_of_states_mass_mₑ": 39, "effective_density_of_conduction_states_at_300_K_per_cm3": 6.1e+21, "conduction_bottom_at": "L", "distance_to_the_next_conduction_band_eV": 0.0, "hole_mass_mₑ": 25, "hole_masses_by_direction_mₑ": {"in the ab plane": 23, "along c": 29}, "hole_density_of_states_mass_mₑ": 21, "effective_density_of_valence_states_at_300_K_per_cm3": 2.4e+21, "valence_top_at": "M", "distance_to_the_next_valence_band_eV": 0.0}, "ground_state": {"method": "r²SCAN+rVV10", "program": "dft", "energy_above_hull_meV_per_atom": 57, "magnetic_order": "none"}, "notes_on_the_results": {"notes": ["The conduction band comes within 0.02 eV of its bottom at M too.", "Electrons, whose edge lies at L: 820 mₑ in the ab plane and 780 along c, with a harmonic mean of 810. Their band comes within 0.02 eV of that edge at M, where the gap counts as direct. Their density-of-states mass, with all bands and valleys, is 39.1 mₑ. Two bands meet at the edge, to within 5 meV.", "With spin–orbit coupling the conduction bottom is at Γ, so the electrons' masses may differ from these."], "on_the_method": {"known_error": "We have no test on bands as narrow as its electrons' and holes', whose masses depend strongly on the functional, and whose real carriers often hop as small polarons."}}, "run_times": {"this_property": ["r²SCAN+rVV10 single point with band energies, 4 runs (18 atoms, 32 k-points): from 9 s (bands at 17 k-points) to 33 s (bands at 320 k-points) on 16 vCPUs (AMD EPYC), summing to 89 s.", "r²SCAN+rVV10 single point with band energies, 2 runs (18 atoms, 32 k-points): 13 s (bands at 1 k-point) and 19 s (bands at 3 k-points) on 4 vCPUs.", "BoltzTraP2, band interpolation and Boltzmann transport (18 atoms, 30 bands, 76 irreducible k-points): 6 s on 4 vCPUs (AMD EPYC).", "Together these used 26 vCPU-minutes."]}}